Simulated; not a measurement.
{"formula": "Ba2OsN4", "space_group": "P2_1/m", "property": "Mössbauer parameters", "of": {"nucleus": "189Os"}, "method": {"name": "r²SCAN", "program": "dft", "known_error": "These runs use's own PAW data, which differ from the ground state's."}, "notes": ["The parameters are for atoms at rest. Velocities are for the γ ray of 36.2 keV. The coupling is eQVzz, for the ground level's tabulated quadrupole moment Q of +860 mb (Stone, IAEA, INDC(NDS)-0833, 2021).", "The isomer shift is against a source of ¹⁸⁹Ir, from the density at the nucleus by a straight line that is fitted to the measured shifts of 5 sites. So few sites, none of them in an alloy, make the known error itself unsure, and three of them are complex ions, which we calculated in salts of our own choice. We haven't compared this nucleus's calculated couplings with measured ones.", "Spin–orbit coupling is left out, which can move the gradients at and beside Os. In our tests it moved some heavy elements' by next to nothing, and Bi's in Bi₂Se₃ by over half.", "Where the asymmetry is near 1, the signs and Vzz's axis say little.", "The line was fitted to shifts from −3.64 to +1.64 mm/s, so one outside that range may be further off.", "The remaining notes are on the crystal's structure and ground state.", "The gap in r²SCAN is typically 20 to 30% too narrow, by our tests."], "values": {"sites": {"Os": {"isomer_shift_mm_per_s": -3.7, "quadrupole_coupling_mm_per_s": 3.0, "Vzz_1e21_V_per_m2": 4.22, "asymmetry": 0.87, "Vzz_axis": "along b"}}}, "structure": {"cell": {"a": 6.182, "b": 5.975, "c": 7.963, "beta": 108.39}, "sites": [["Ba", "2e", 0.2055, 0.25, 0.0197], ["Ba", "2e", 0.2918, 0.25, 0.557], ["Os", "2e", 0.7755, 0.25, 0.2169], ["N", "2e", 0.5647, 0.25, 0.3274], ["N", "2e", 0.6412, 0.25, 0.9829], ["N", "4f", 0.0458, 0.5107, 0.7222]], "relaxed_in": "r²SCAN", "starting_structure": "a calculated one from the Alexandria database"}, "ground_state": {"method": "r²SCAN", "program": "dft", "energy_above_hull_meV_per_atom": 28, "magnetic_order": "none"}, "notes_on_the_results": {"notes": ["By Löwdin's projections in the DFT code, Os's d orbitals hold 5.92 electrons, and dxy + dx²−y² − (dxz + dyz)/2 − dz² is 0.00, with z along the axis of Vzz. These counts move charge from anions to cations, so they compare only between sites with like neighbours, and to about 0.03 electron. A positive imbalance makes Vzz more positive, but uneven p orbitals, which aren't counted, often outweigh it.", "The remaining notes are on the crystal's structure and ground state.", "The crystal lies 28 meV per atom above another structure of this formula, one from our own calculations in space group C2/m."]}, "run_times": {"this_property": ["r²SCAN single point with electric field gradients (14 atoms, 150 k-points): 41 s on 4 vCPUs (Intel Xeon).", "r²SCAN single point (14 atoms, 150 k-points): 9 s on 16 vCPUs (Intel Xeon).", "Together these used 5.1 vCPU-minutes."]}}